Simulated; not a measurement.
{"formula": "SrSb2Se4", "space_group": "Cmcm", "property": "refractive index and optical absorption", "method": {"name": "r²SCAN with spin–orbit coupling, by independent particles, with the shift that would give HSE06's gap without the coupling, and without excitons, local fields or phonons", "program": "dft"}, "notes": ["Optical spectrum by independent particles, in the DFT code with r²SCAN and spin–orbit coupling, on the structure that r²SCAN+rVV10 relaxed, without excitons, local fields or phonons. Each transition is smeared by 0.1 eV, which limits how well an onset is placed.", "The remaining notes are on the crystal's structure and ground state.", "The ground state's two gaps alone don't show whether spin–orbit coupling has inverted the bands.", "With spin–orbit coupling a gap in r²SCAN+rVV10 is usually too narrow, unless the bands are inverted, so it needn't be nearer the real one than the gap without."], "caution": "Some of these results are doubtful; see the notes after them.", "values": {"refractive_index_at_589_nm": null, "onset_of_direct_absorption_at_1_per_μm_eV": null}, "structure": {"cell": {"a": 4.119, "b": 13.467, "c": 14.03}, "sites": [["Sr", "4c", 0, 0.1109, 0.25], ["Sb", "8f", 0, 0.3661, 0.0694], ["Se", "4a", 0, 0, 0], ["Se", "4c", 0, 0.4466, 0.25], ["Se", "8f", 0, 0.2711, 0.6164]], "relaxed_in": "r²SCAN+rVV10", "starting_structure": "a calculated one from the Alexandria database"}, "ground_state": {"method": "r²SCAN+rVV10", "program": "dft", "energy_above_hull_meV_per_atom": 62, "magnetic_order": "none"}, "notes_on_the_results": {"notes": ["Since the unshifted direct gap with the coupling is so narrow, none of the figures in these notes is given as a value.", "Every transition is moved up by 0.17 eV, which without the coupling would make the least direct gap 0.46 eV, as in HSE06. The coupling narrows r²SCAN's least direct gap by 0.15 eV, to 0.15 eV, which the shift makes 0.31 eV. It narrows r²SCAN's band gap by 0.15 eV, and the same change turns the 0.46 eV in HSE06 into 0.31 eV.", "Averaged over polarisations, absorption reaches 1 per μm (10⁴ cm⁻¹) at 0.62 eV, which is 0.30 eV above the band gap of 0.31 eV, and 10 per μm at 1.31 eV. At 589 nm (2.10 eV) it is 36 per μm. Direct absorption that is under 1 per μm, but can still matter in a thick piece, begins at the least direct gap of 0.31 eV.", "Some polarisation reaches 1 per μm at 0.31 eV, and at 0.64 eV all of them do, a spread of 0.32 eV. By axis, it is first reached at 0.64 eV along a, 0.31 eV along b and 0.61 eV along c. In between, the strongest absorption falls back to 0.71 per μm, at 0.45 eV.", "Up to 7 eV, the mean ε₂, smoothed by 0.1 eV, has a peak of 23 at 3.1 eV.", "With the ions held, the mean permittivity is 18.93 in the static limit, for a long-wave index of 4.35 and a birefringence of 0.690. At 589 nm the mean refractive index is 4.47 (4.23 along a, 4.40 along b and 4.87 along c), with a birefringence of 0.641. That photon's energy lies above the direct gap, so the index there is the real part of a complex one, and can change fast with the wavelength. The mean index doesn't rise from 656 nm to 486, where it is 4.33 and 4.30, so it has no Abbe number.", "Sunlight (AM1.5G) offers 68.8 mA/cm² above the band gap of 0.31 eV, of which a film 500 nm thick on a mirror, with no reflection at its front, absorbs 64.1. With only the radiative loss of a perfect absorber with that gap, the film's efficiency would be 5.3%.", "Without the coupling, by the same functional and shift, absorption would reach 1 per μm at 0.78 eV, which is 0.32 eV above its band gap of 0.46 eV; the spread between polarisations would be 0.21 eV; at 589 nm the absorption would be 34 per μm and the index 4.45; the film's efficiency would be 11.3%.", "The shift exceeds the unshifted direct gap with the coupling, so the strength of the absorption near the edge is uncertain. With the coupling the unshifted direct gap is under 0.15 eV. In this sum one k-point at so narrow a gap stands for its whole cell of the mesh, or is missed, so the absorption near the edge and the permittivity can be out several times over.", "The remaining notes are on the crystal's structure and ground state.", "In r²SCAN+rVV10, a gap as narrow as this crystal's is often half the real one, or less."], "on_the_method": {"known_error": "Our tests don't cover a spectrum that fails its checks."}}, "run_times": {"this_property": ["r²SCAN single point, 2 runs (14 atoms): 13 s (24 k-points) and 25 s (96 k-points) on 4 vCPUs (AMD EPYC).", "r²SCAN single point with band energies (14 atoms, 80 k-points, bands at 84 k-points): 18 s on 16 vCPUs (AMD EPYC).", "r²SCAN single point with band energies, 2 runs (14 atoms, 80 k-points): 21 s (bands at 4 k-points) and 25 s (bands at 14 k-points) on 4 vCPUs (AMD EPYC).", "HSE06 single point with band energies, 2 runs (14 atoms, 40 k-points, bands at 4 k-points): 29 to 34 s each on 32 vCPUs (AMD EPYC).", "r²SCAN+SOC single point with band energies (14 atoms, 48 k-points, with a search for the band edges over many further k-points): 22 s on 16 vCPUs (AMD EPYC).", "r²SCAN+SOC ground state and band symmetries (14 atoms, 72 k-points): 2.6 min on 16 vCPUs (AMD EPYC).", "r²SCAN+SOC single point with independent-particle optics (14 atoms, 180 k-points, 1,440-point k-mesh for the optics, 368 bands): 17 min on 16 vCPUs (AMD EPYC).", "r²SCAN single point with independent-particle optics (14 atoms, 180 k-points, 1,440-point k-mesh for the optics, 184 bands): 90 s on 16 vCPUs (AMD EPYC).", "r²SCAN single point with independent-particle optics (14 atoms, 96 k-points, 184 bands, k·p interpolation between the k-points): 2.3 min on 4 vCPUs (AMD EPYC).", "Together these used 6.5 vCPU-hours."]}}